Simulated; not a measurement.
{"formula": "Ho", "space_group": "P6_3/mmc", "property": "relaxed structure and ground state", "method": {"name": "LAK", "program": "VASP 6.6.1", "in_general": "The crystal is relaxed with density functional theory in VASP, a plane-wave PAW code, using LAK, a meta-GGA functional, with spin. DFT starts from a learned potential's guess (PET-MAD or PET-OMat) where that lies near the starting structure, and from the starting structure too where the guess goes far. A few collinear magnetic orders are tried wherever a moment survives, and the relaxation keeps the starting symmetry unless such an order lowers it. All this is at 0 K, for perfectly ordered crystals, without zero-point energy, spin–orbit coupling, a Hubbard U or long-range dispersion forces. VASP gives the energies, forces and stresses, and our own optimiser moves the atoms and the cell, with the stress corrected for the finite cutoff.", "caveats": ["Holding 4f in the core can leave false steps in formation energy against La and Lu, which keep it in the valence. We haven't measured them in LAK. A frozen 4f shell overstates the lanthanides' contraction. In our r²SCAN tests against measured cells, insulators' volumes were typically 2% too large with Pr or Nd and 1 to 2% too small with Dy to Tm, against 0.5% too large with Y, La or Lu.", "Our PAW files hold the 4f electrons of Ho in the core, as those of a trivalent ion, so its 4f moments and levels are left out unless a method treats that shell by name."]}, "notes": ["Ho is calculated as trivalent, with its 4f electrons held in the core, so their moment and levels are left out.", "Holding 4f in the core can leave false steps in formation energy against La and Lu, which keep it in the valence. We haven't measured them in LAK. A frozen 4f shell overstates the lanthanides' contraction. In our r²SCAN tests against measured cells, insulators' volumes were typically 2% too large with Pr or Nd and 1 to 2% too small with Dy to Tm, against 0.5% too large with Y, La or Lu."], "structure": {"cell": {"a": 3.626, "c": 5.859}, "sites": [["Ho", "2c", "1/3", "2/3", 0.25]], "relaxed_in": "LAK", "starting_structure": "a measured one from the Crystallography Open Database", "before_relaxation": {"space_group": "P6_3/mmc", "cell": {"a": 3.577, "c": 5.616}, "sites": [["Ho", "2c", "1/3", "2/3", 0.25]]}}, "values": {"volume_Å3_per_atom": 33.36, "density_g_per_cm3": 8.21, "formation_energy_eV_per_atom": 0.0, "band_gap_eV": 0.0, "magnetic_order_without_4f_moments": "ferromagnetic", "net_spin_moment_without_4f_moments_μB_per_formula_unit": 0.67, "largest_atomic_spin_moment_without_4f_moments_μB": 0.38}, "measured": ["Measured at an unlisted temperature: a = 3.577 Å and c = 5.616 Å (Spedding et al., Acta Crystallographica, 1956; COD 9010994). The relaxed volume is 7.2% larger."], "notes_on_the_results": {"notes": ["Relaxed Ho: space group P6_3/mmc, 2 atoms in the primitive cell, 33.36 Å³ per atom, 8.21 g/cm³", "Neighbours: Ho has 12 Ho (6 at 3.60 and 6 at 3.63 Å) [anticuboctahedron].", "Formation energy: 0.000 eV per atom, from hcp Ho (space group P6_3/mmc, with weak ferromagnetic 5d moments in LAK).", "Magnetism: ferromagnetic, with a net moment of 0.67 μB per formula unit (μ₀M = 0.233 T). The moments within atomic spheres, whose radii are about 0.4 of each atom's shortest bond and so grow with it, are Ho 0.38 μB. Ho's 4f moment is left out, since its 4f electrons are held in the core.", "This is the lowest state found from seven collinear starts. On the structure relaxed from parallel spins, rougher runs with fewer k-points give the states these energies in meV per Ho, by the share of Ho–Ho pairs that are opposed: parallel, 0; half at 3.60 Å, +6.2; all at 3.60 Å (0.2 μB on Ho), +39; no moments, +58. With each relaxed and with the full k-points, the best other state lies 6.9 meV per Ho higher.", "Band gap (LAK): none, so it is a metal. The density of states at the Fermi level, averaged over about 0.1 eV, is 0.77 per eV per atom. Its spin polarisation is 11%, in favour of the minority spin."]}, "run_times": {"this_calculation": ["VASP, LAK single point, 10 runs (light settings): from 22 s (2 atoms, 847 k-points) to 22 min (4 atoms, 378 k-points, spin-polarised) on 4 vCPUs (Intel Xeon), summing to 32 min.", "VASP, LAK single point (4 atoms, 576 k-points, spin-polarised, light settings): 27 min on 16 vCPUs (AMD EPYC).", "The learned potential PET-OMat, finite-difference Hessian to precondition DFT's relaxation, 3 runs: from 6 s (4 atoms) to 10 s (2 atoms) on 4 vCPUs, summing to 24 s.", "VASP, LAK relaxation (2 atoms, 847 k-points, spin-polarised, 5 steps): 4.5 min on 4 vCPUs (Intel Xeon).", "VASP, LAK relaxation, 3 runs (spin-polarised, 4 steps): from 3.6 min (2 atoms, 2,025 k-points) to 7.8 min (4 atoms, 1,125 k-points) on 16 vCPUs, summing to 15 min.", "VASP, LAK single point with band energies (2 atoms, 2,250 k-points, bands at 155 k-points, spin-polarised): 1.9 min on 16 vCPUs (Intel Xeon).", "Together these used 14 vCPU-hours."]}}